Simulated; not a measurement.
{"formula": "BaZrF6", "space_group": "Cmme", "property": "point defect", "of": {"defect": "Ba on Zr's site"}, "method": {"name": "r²SCAN supercell at one k-point, searched from several starting structures in PBEsol, corrected for its size, and set against HSE06's band edges", "program": "VASP 6.6.1, with our DFT code for the band edges and the permittivity, and pydefect 0.10.1 for the correction"}, "notes": ["Charges from +2 to −2 were calculated, in a supercell of 96 atoms whose images lie 10.9 Å apart. There, at one mean-value k-point, away from Γ, VASP relaxed 19 defect structures with PBEsol, and then, with r²SCAN, the best at each charge that the defect held. A relaxation stops, often at its first step in the second functional, once it is predicted to gain under 4 meV more in the first or 8 meV in the second, and that gain is counted. One that runs out of steps may have up to 50 meV left. The size correction (after Kumagai and Oba) uses a static permittivity of 8.8 to 13.8 by axis.", "Only the nearest neighbours are listed, so longer bonds may be left out.", "The remaining notes are on the crystal's structure and ground state.", "A real form can lie above another if it is made at high pressure or temperature. DFT can also misrank two forms, as r²SCAN puts rutile above anatase, and hcp Co above bcc.", "The gap of a halide in r²SCAN is typically 25 to 35% too narrow, by our tests."], "caution": "Some of these results are doubtful; see the notes after them.", "structure": {"cell": {"a": 7.626, "b": 11.514, "c": 5.464}, "sites": [["Ba", "4g", 0, 0.25, 0.4377], ["Zr", "4a", 0.25, 0, 0], ["F", "8m", 0, 0.0658, 0.1586], ["F", "16o", 0.1924, 0.1265, 0.7518]], "relaxed_in": "r²SCAN", "starting_structure": "a measured one from the Crystallography Open Database"}, "values": {"stable_charges": null, "transition_levels": null, "formation_energy_with_fermi_level_at_valence_band_top_eV": null, "formation_energy_with_fermi_level_in_mid_gap_eV": null}, "ground_state": {"method": "r²SCAN", "program": "our DFT code", "energy_above_hull_meV_per_atom": 9, "magnetic_order": "none"}, "notes_on_the_results": {"notes": ["The band edges are HSE06's, by our DFT code, 8.7 eV apart. Aligned by the mean electrostatic potential, HSE06's valence-band top lies 1.04 eV below r²SCAN's, and its conduction-band bottom 0.49 eV above r²SCAN's, whose gap is 7.18 eV with the supercell's settings. Unless it is said below, a deep level stays put while those edges move, so its depth changes by that edge's shift.", "The defect's levels aren't settled, since at a charge of +1 the whole cell rearranged. Started from the same rearrangement, the perfect supercell gains nothing that matters in PBEsol, so the rearrangement is the defect's own, and reaches too far for this cell.", "The study goes on without counting those runs of the defect, so none of the numbers below is settled. That leaves no calculated state at a charge of +1, though one there may be stable. It may lie far lower, so any formation energy below may be far too high, and any charge beyond those that were calculated is a guess. As the Fermi level rises through the gap, the defect's charge goes from 0 to −1, then −2. (0/−1) isn't settled: at a charge of 0, a further hole may well be held like the one before it, but this method can't show by how much. (−1/−2) lies 3.37 eV above the valence-band top and 5.34 eV below the conduction-band bottom: its hole traps itself on a pair of F that were 2.65 Å apart. That comes from the closed shell's own orbital, counted from the band edge, which avoids the self-interaction that spreads such a carrier. This level moves with that edge, so HSE06's shift is no part of its depth. It isn't known whether the defect can turn positive.", "At a charge of −2, it has 8 F at 2.55 to 2.61 Å, where Zr had 8 F at 2.04 to 2.23 Å, and 8 F atoms have moved 0.6 to 0.8 Å away from the defect's site. At a charge of −1 the defect has the trapped hole. It is shared by two F, which close from 2.65 to 1.97 Å and hold 59% and 36% of its orbital.", "Formation energy, not settled: 0.88 eV with the Fermi level in mid-gap (6.00 eV or less at the valence-band top and −7.83 eV at the conduction-band bottom), under the conditions of growth that favour the defect most, with chemical potentials, counted from the elements at 0 K, of −10.88 eV for Ba and −15.89 eV for Zr, in equilibrium with F₂ gas at 1000 K and 1 bar and solid Ba₂ZrF₈ from the Materials Project. Under the conditions that favour it least, it costs 7.98 eV more. Where the energy is below zero, the defect would form until it had moved the Fermi level.", "At a charge of −1 the defect can capture an electron from the conduction-band bottom, which frees 5.34 eV. Its luminescence isn't settled, since its levels aren't, so these numbers are only for information. The atoms then move, by 5.5 amu^½ Å in mass-weighted distance, and give 2.46 eV to phonons, so the emission peaks at 2.88 eV. Of that relaxation, 0.50 eV is the correction for the cell's size, mostly for the ions' polarisation beyond it. The motion and its forces are only those within the cell. By the forces that set off that motion, the phonons' mean energy is 54 meV, and so the Huang–Rhys factor is 45. That makes the band 0.86 eV wide at half its height in the cold, and 0.97 eV at 300 K. The two states' parabolas cross 0.84 eV up, which is the classical barrier to capture without light. Any error in HSE06's gap passes into these energies.", "At a charge of −2 at least one starting structure didn't settle, or rearranged the whole cell, and is left out.", "These further numbers aren't settled. A state at a charge of +1 isn't counted, since the whole cell rearranged. A state at a charge of 0 isn't counted, since this method can't put a further, loosely held hole on the same footing as the trapped first one. If they are counted, then by r²SCAN's own states, at +2, +1, 0, −1 and −2, without the trapped one, (+1/0) lies 0.33 eV above the valence-band top, and (0/−1) lies 1.68 eV above the valence-band top. A carrier in a wide orbital is counted from its band edge there, and moves with it from r²SCAN to HSE06. The energy of so spread a hole depends on the cell. At its one k-point, the perfect crystal's highest filled level lies 0.08 eV below the valence-band top.", "The remaining notes are on the crystal's structure and ground state.", "The crystal lies 9 meV per atom above another structure of this formula, a measured one (COD 2106543) in space group P2_1/c."], "on_the_method": {"known_error": "This sort of defect wasn't checked systematically, but donors' levels deeper than 0.1 eV were 0.4 eV from measured ones on average, and anion vacancies' 0.6 eV; formation energies were 0.5 eV off for Schottky and Frenkel pairs, nearly all in halides, and a like calculation of neutral oxygen vacancies was 0.8 eV off."}}, "run_times": {"this_property": ["Our DFT code, r²SCAN single point (16 atoms, 48 k-points): 11 s on 4 vCPUs (AMD EPYC).", "Our DFT code, HSE06 single point with band energies (16 atoms, 36 k-points, bands at 3 k-points): 67 s on 16 vCPUs (AMD EPYC).", "Our DFT code, r²SCAN single point with band energies (16 atoms, 90 k-points, bands at 4 k-points): 16 s on 4 vCPUs (AMD EPYC).", "Our DFT code, r²SCAN DFPT Γ-point phonons, permittivity and Born charges with their ground state (16 atoms, 48 k-points, further k-points of its own for the field's response): 29 s on 16 vCPUs (AMD EPYC).", "pydefect, finite-size charge corrections, 30 runs: 2 to 6 s each on 4 vCPUs, summing to 81 s.", "Its runs, timed or not, include those on the perfect crystal, and any on an element, but not those behind its hull of competing phases."]}}